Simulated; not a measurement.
{"formula": "RbTlB2Cl8", "space_group": "P-3", "property": "effective masses", "method": {"name": "r²SCAN+rVV10 without spin–orbit coupling or phonons, as the bare bands' conductivity masses, averaged over each edge's carriers at 300 K", "program": "The DFT code and BoltzTraP2 26.3.1"}, "notes": ["A carrier's mass is the harmonic mean over directions.", "The distance to the next band is the least at one k-point, among the states within 0.1 eV of the edge.", "A density-of-states mass gives the effective density of states at 300 K, and can lie under the conductivity mass where a band isn't parabolic.", "Spin–orbit coupling on its heavy atoms can change the masses markedly.", "Values are capped at 50 mₑ. A heavier mass is only rough, and the interpolation's noise can make it far too light.", "Coordinates of k are in the reciprocal axes of the conventional cell.", "The remaining notes are on the crystal's structure and ground state.", "Without spin–orbit coupling, the gap in r²SCAN+rVV10 of a halide of Tl or Pb is typically about 10% too narrow.", "With spin–orbit coupling a gap in r²SCAN+rVV10 is usually too narrow, so it needn't be nearer the real one than the gap without."], "caution": "Some of these results are doubtful; see the notes after them.", "values": {"electron_mass_mₑ": 1.4, "electron_masses_by_direction_mₑ": {"in the ab plane": 1.4, "along c": 1.4}, "electron_density_of_states_mass_mₑ": 1.3, "effective_density_of_conduction_states_at_300_K_per_cm3": 3.6e+19, "conduction_bottom_at": "A", "distance_to_the_next_conduction_band_eV": 0.38, "hole_mass_mₑ": 4.7, "hole_masses_by_direction_mₑ": {"in the ab plane": 3.2, "along c": "over 50"}, "hole_density_of_states_mass_mₑ": 15, "effective_density_of_valence_states_at_300_K_per_cm3": 1.5e+21, "valence_top_at": "near k = (0.06, 0.28, 0.19)", "distance_to_the_next_valence_band_eV": 0.02}, "structure": {"cell": {"a": 6.048, "c": 10.085}, "sites": [["Rb", "1a", 0, 0, 0], ["Tl", "1b", 0, 0, 0.5], ["B", "2d", "1/3", "2/3", 0.2912], ["Cl", "2d", "1/3", "2/3", 0.4744], ["Cl", "6g", 0.0298, 0.3905, 0.2307]], "relaxed_in": "r²SCAN+rVV10", "starting_structure": "a calculated one from the Alexandria database"}, "ground_state": {"method": "r²SCAN+rVV10", "program": "dft", "energy_above_hull_meV_per_atom": 24, "magnetic_order": "none"}, "notes_on_the_results": {"notes": ["Holes, whose edge lies at a point near k = (0.06, 0.28, 0.19): 3.23 mₑ in the ab plane and 71 along c, with a harmonic mean of 4.73. Their density-of-states mass, with all bands and valleys, is 15.1 mₑ. At the edge's own wavevector, the next band lies 0.19 eV lower. Among the states within 0.1 eV of the edge, that vertical distance falls to about 0.02 eV."], "on_the_method": {"known_error": "We have no test on bands as narrow as its holes', whose masses depend strongly on the functional, and whose real carriers often hop as small polarons."}}, "run_times": {"this_property": ["r²SCAN+rVV10 single point with band energies, 5 runs (12 atoms, 36 k-points): from 5 s (bands at 35 k-points) to 17 s (bands at 262 k-points) on 16 vCPUs (Intel Xeon), summing to 59 s.", "r²SCAN+rVV10 single point with band energies (12 atoms, 36 k-points, bands at 1 k-point): 9 s on 4 vCPUs (Intel Xeon).", "BoltzTraP2, band interpolation and Boltzmann transport (12 atoms, 9 bands, 527 irreducible k-points): 11 s on 4 vCPUs (Intel Xeon).", "Together these used 17 vCPU-minutes."]}}